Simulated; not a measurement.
{"formula": "NaF", "space_group": "Fm-3m", "property": "the optical frequencies, with the atoms that move in each", "method": {"name": "lattice dynamics at Γ, starting from the crystal as relaxed in PBEsol", "program": "our DFT code", "run_in": "PBEsol", "as_run": ["Our DFT code calculated the vibrations at Γ by perturbation theory in PBEsol, for the relaxed crystal."], "in_general": "The harmonic frequencies at the zone centre of the primitive cell are calculated in the ground state's own method and magnetic order, for a metal or an insulator. They leave out the longitudinal shift, anharmonicity and the rest of the zone, so they can't show that a crystal is stable. Against 15 or more crystals' measurements, r²SCAN's and HSE06's highest frequency was typically 2 or 3% off, more if soft. Our DFT code gives the force constants, or VASP the forces on displaced atoms, from which our own scripts take them. The scripts impose the crystal's symmetry and the acoustic sum rule, and find the modes."}, "notes": ["Our DFT code calculated the vibrations at Γ by perturbation theory in PBEsol, for the relaxed crystal."], "values": {"lowest_optical_vibration_at_Γ_in_cm⁻¹": 240, "highest_vibration_at_Γ_without_the_longitudinal_shift_in_cm⁻¹": 240}, "structure": {"cell": {"a": 4.628}, "sites": [["Na", "4a", 0, 0, 0], ["F", "4b", 0.5, 0.5, 0.5]], "relaxed_in": "PBEsol", "starting_structure": "a measured one from the Crystallography Open Database"}, "notes_on_the_results": {"notes": ["Optical vibrations at Γ in cm⁻¹: 240 (×3). Its kinetic energy is 55% F and 45% Na. In a polar crystal these are the transverse frequencies.", "Each element's frequency in cm⁻¹, if one of its atoms moved in every primitive cell, all in step, with the other atoms held, as a root mean square over sites and directions: Na 161 and F 178. That leaves out the forces between an atom and its own copies, the nearest 3.3 Å away, so an atom that moved alone could be far faster. The root mean square of all the frequencies at Γ, with the three acoustic ones as zero, is 170 cm⁻¹."]}, "run_times": {"this_calculation": ["Our DFT code, PBEsol DFPT Γ-point phonons with their ground state (2 atoms, 7×7×7 k-mesh): 3 s on 4 vCPUs (Intel Xeon)."]}}